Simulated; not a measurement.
{"formula": "AgIn3As2Te2", "space_group": "P-4m2", "property": "Bader charges", "method": {"name": "r²SCAN+rVV10, with Bader's analysis of the density", "program": "our DFT code", "known_error": "In our tests on over 100 crystals, our DFT code's and VASP's mean charges of an element differed by 0.01 e in the median, and by about 0.3 e at most, in perchlorates, where our DFT code's match a calculation with all the electrons."}, "notes": ["A Bader charge is not an oxidation state: in a salt it's usually smaller, and in an alloy it also counts how the atoms share the space.", "Our own script averages the atoms' charges, and gives any maximum of the density on a bond between two like atoms of a non-metal or metalloid to those atoms.", "Electrons between the atoms, as in an electride, count as an atom's unless the density has a maximum there.", "The values leave out spin–orbit coupling.", "The remaining notes are on the crystal's structure and ground state.", "r²SCAN+rVV10 puts Cu's and Ag's filled d levels too high, so such a compound's gap is typically 0.6 to 1.1 eV too narrow, and can close."], "structure": {"cell": {"a": 4.389, "c": 12.742}, "sites": [["Ag", "1a", 0, 0, 0], ["In", "1d", 0, 0, 0.5], ["In", "2f", 0.5, 0.5, 0.2669], ["As", "2g", 0, 0.5, 0.3833], ["Te", "2g", 0, 0.5, 0.8693]], "relaxed_in": "r²SCAN+rVV10", "starting_structure": "a calculated one, made by putting other elements into a structure from the Materials Project or the Crystallography Open Database and relaxing it with the learned potential PET-OMat"}, "values": {"mean_charges_e": {"Ag": 0.14, "In": 0.83, "As": -0.82, "Te": -0.5}, "mean_basin_volumes_Å3": {"Ag": 25.0, "In": 24.0, "As": 33.4, "Te": 40.7}}, "ground_state": {"method": "r²SCAN+rVV10", "program": "our DFT code", "energy_above_hull_meV_per_atom": 10, "magnetic_order": "none"}, "run_times": {"this_property": ["Our DFT code, r²SCAN+rVV10 single point with Bader charges (8 atoms, 384 k-points): 32 s on 4 vCPUs (AMD EPYC)."]}}